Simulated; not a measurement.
{"formula": "BaCoGa3", "space_group": "Pm-3m", "property": "orbital make-up of the electronic states", "method": {"name": "r²SCAN, with Löwdin's projections of the states", "program": "our DFT code", "known_error": "In our tests on 61 crystals, our DFT code and VASP agreed within 0.05 eV on a centre and 1 point on a share nine times in ten, but another choice of orbitals often changes a share by 10 to 60% of itself, and typically moves a centre by 0.1 eV, or by 0.3 for an early metal's d and 0.7 for a metal's p."}, "notes": ["Our DFT code projects the states on free atoms' orbitals, made orthogonal by Löwdin's method, and our own script averages over energy, so counts and shares are approximate.", "A shell's centre is the mean energy of the middle 80% of its filled states, over all its element's atoms, and its marks are the means around their 10% and 90% points. Its count includes its share of the bonds, so a formally empty shell has one too.", "Energies are from the Fermi level, and states are counted down to −12 eV, or −17 for Ba 5p, Ga 4s and Ga 4p. A shell may have gaps between its marks, so its centre is a mean and needn't be a level. Weight in a distant band can pull a mark far out, and the centre too.", "Densities of states are of both spins, and are converged to about 5%, except beside narrow peaks and in dips. Those at the Fermi level are averaged over about 0.1 eV, so beside a steep edge they take in its tail.", "The rest of the states lies in shells that aren't named, such as most elements' outer s, or in no orbital, as between the atoms. Most metals' empty p shells aren't projected on, so their neighbours' counts and shares take in part of that weight.", "The empty d shell of Ba is projected on for the shares, and not for the counts.", "The d shell of Ba is wide enough to take in part of the neighbours' states, so its weight at the Fermi level can be too high.", "These states are calculated without spin–orbit coupling, which would split Ba 5p.", "The remaining notes are on the crystal's structure and ground state.", "r²SCAN puts the magnetic metals Cr, Fe and Co too low in energy beside many of their compounds, so one that has been made can seem unstable, most of all where that element is among its competing phases."], "caution": "The crystal's structure or ground state is in some doubt; see the notes after the results.", "structure": {"cell": {"a": 4.681}, "sites": [["Ba", "1a", 0, 0, 0], ["Co", "1b", 0.5, 0.5, 0.5], ["Ga", "3c", 0, 0.5, 0.5]], "relaxed_in": "r²SCAN", "starting_structure": "a calculated one from the Alexandria database"}, "values": {"filled_shells": {"Ba 5p": {"electrons_per_atom": 5.9, "centre_eV": -13.82, "lower_mark_eV": -14.0, "upper_mark_eV": -12.0}, "Co 3d": {"electrons_per_atom": 8.0, "centre_eV": -2.48, "lower_mark_eV": -3.6, "upper_mark_eV": -1.1}, "Ga 4s": {"electrons_per_atom": 1.4, "centre_eV": -6.44, "lower_mark_eV": -8.7, "upper_mark_eV": -4.4}, "Ga 4p": {"electrons_per_atom": 2.2, "centre_eV": -3.11, "lower_mark_eV": -8.8, "upper_mark_eV": -0.8}}, "states_at_the_fermi_level_per_eV_per_atom": 0.22, "mean_states_per_eV_per_atom_in_ranges_from_the_fermi_level": {"−1.5 to 0 eV": 0.34, "−0.3 to 0 eV": 0.2, "0 to 0.3 eV": 0.48, "0 to 1.5 eV": 0.6}, "shares_at_the_fermi_level_percent": {"Co 3d": 39, "Ga 4p": 36, "Ba 5d": 17, "Ga 4s": 2, "the rest": 5}, "states_at_the_fermi_level_per_eV_per_atom_of_its_element": {"Ba 5d": 0.19, "Co 3d": 0.42, "Ga 4s": 0.008, "Ga 4p": 0.13}}, "ground_state": {"method": "r²SCAN", "program": "our DFT code", "energy_above_hull_meV_per_atom": 96, "magnetic_order": "antiferromagnetic"}, "notes_on_the_results": {"notes": ["Within 1.5 eV of the Fermi level the density of states, per eV and atom and averaged over about 0.1 eV, is highest (0.81) at +0.60 eV. Within 1.5 eV of the Fermi level it is lowest (0.13) at −1.15 eV.", "The remaining notes are on the crystal's structure and ground state.", "Only some starts reach its moments, and DFT often gives such a metal moments that the real one lacks, so this one's may not be real."]}, "run_times": {"this_property": ["Our DFT code, r²SCAN single point with density of states, 2 runs (10 atoms, 256 k-points, 1,372-point k-mesh for the density of states, spin-polarised): 21 to 31 s each on 16 vCPUs (AMD EPYC).", "Of these, the runs added for the analysis of the shells (methods run: r²SCAN) used 8.3 vCPU-minutes.", "Of these, the runs added for the analysis of the Fermi level (methods run: r²SCAN) used 5.6 vCPU-minutes.", "A calculation may also rest on runs that weren't added for it."]}}